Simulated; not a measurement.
{"formula": "SrWO4", "space_group": "I4_1/a", "property": "the gap in a hybrid made for molecules, with unscreened exchange at long range", "method": {"name": "a long-range corrected hybrid, starting from the crystal as relaxed in r²SCAN", "program": "dft", "settings": {"hybrid": "LC-wPBE"}, "run_in": "LC-ωPBE", "as_run": ["The DFT code calculated the crystal as relaxed in r²SCAN, with no atom moved, in LC-ωPBE, which has no exact exchange at short range and 100% at long range, on PBE."], "in_general": "CAM-B3LYP (Yanai et al., 2004) and LC-ωPBE (Vydrov and Scuseria, 2006) lack a crystal's screening. Spin–orbit coupling and zero-point motion are left out. Allowing for those, in our tests CAM-B3LYP's gaps were 1 to 3 eV too wide in semiconductors and main-group oxides, and LC-ωPBE's 4 to 5, reaching 5 and 7 with partly filled d shells. CAM-B3LYP was within about 1 eV in alkali halides and alkaline-earth fluorides. The DFT code gives the levels and the moments. Our own scripts find the band edges, taking levels between the k-mesh's points from a like hybrid of shorter range."}, "notes": ["The DFT code calculated the crystal as relaxed in r²SCAN, with no atom moved, in LC-ωPBE, which has no exact exchange at short range and 100% at long range, on PBE."], "structure": {"origin_choice": 2, "cell": {"a": 5.431, "c": 11.93}, "sites": [["Sr", "4a", 0, 0.25, 0.125], ["W", "4b", 0, 0.25, 0.625], ["O", "16f", 0.1411, 0.015, 0.7076]], "relaxed_in": "r²SCAN", "starting_structure": "a calculated one from the Materials Project"}, "values": {"band_gap_by_LC-ωPBE_in_eV": 11.76}, "notes_on_the_results": {"notes": ["Band gap (LC-ωPBE): 11.76 eV, direct, at Γ. r²SCAN's own gap is 4.97 eV, and direct."]}, "run_times": {"this_calculation": ["LC-ωPBE single point (12 atoms, 32 k-points): 17 s on 16 vCPUs (AMD EPYC).", "The DFT code, double-range-separated hybrid single point with band energies (12 atoms, 32 k-points, bands at 3 k-points): 60 s on 16 vCPUs (Intel Xeon).", "Together these used 21 vCPU-minutes."]}}